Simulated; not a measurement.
{"formula": "LuFe4B", "space_group": "P6/mmm", "property": "Bader charges", "method": {"name": "r²SCAN, with Bader's analysis of the density", "program": "our DFT code", "known_error": "In our tests on over 100 crystals, our DFT code's and VASP's mean charges of an element differed by 0.01 e in the median, and by about 0.3 e at most, in perchlorates, where our DFT code's match a calculation with all the electrons."}, "notes": ["Sites are numbered by element in the order of the structure's list, and are given only where an element's atoms differ by 0.05 e or more.", "A Bader charge is not an oxidation state: in a salt it's usually smaller, and in an alloy it also counts how the atoms share the space.", "Our own script averages the atoms' charges, and gives any maximum of the density on a bond between two like atoms of a non-metal or metalloid to those atoms.", "Electrons between the atoms, as in an electride, count as an atom's unless the density has a maximum there.", "The remaining notes are on the crystal's structure and ground state.", "r²SCAN puts the magnetic metals Cr, Fe and Co too low in energy beside many of their compounds, so one that has been made can seem unstable, most of all where that element is among its competing phases.", "r²SCAN can give a metal moments that are too large, or that the real one lacks, and can choose the wrong order."], "structure": {"cell": {"a": 5.013, "c": 7.022}, "sites": [["Lu", "1a", 0, 0, 0], ["Lu", "1b", 0, 0, 0.5], ["Fe", "2c", "1/3", "2/3", 0], ["Fe", "6i", 0.5, 0, 0.2848], ["B", "2d", "1/3", "2/3", 0.5]], "relaxed_in": "r²SCAN", "starting_structure": "a calculated one from the Materials Project"}, "values": {"mean_charges_e": {"Lu": 1.59, "Fe": -0.19, "B": -0.85}, "charges_of_unlike_sites_e": {"Fe1": -0.28, "Fe2": -0.16}, "mean_basin_volumes_Å3": {"Lu": 14.0, "Fe": 13.2, "B": 9.6}}, "ground_state": {"method": "r²SCAN", "program": "our DFT code", "energy_above_hull_meV_per_atom": 34, "magnetic_order": "ferromagnetic"}, "run_times": {"this_property": ["Our DFT code, r²SCAN single point with Bader charges (12 atoms, 700 k-points, spin-polarised): 36 s on 16 vCPUs (AMD EPYC)."]}}